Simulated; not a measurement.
{"formula": "Cs3SbTe4", "space_group": "I-43m", "property": "refractive index and optical absorption", "method": {"name": "r²SCAN+rVV10 by independent particles, moved to HSE06's gap, without excitons, local fields, phonons or spin–orbit coupling", "program": "dft", "known_error": "In our tests on 54 crystals with direct gaps over 1.2 eV, it missed the refractive index measured below the gap by 3% on average, while Abbe numbers were about a quarter too high, and absorption near the edge was often only half the measured."}, "notes": ["If p, d or f levels of Sb and Te form a band edge, spin–orbit coupling mixes them, which can brighten a weak or forbidden transition, though not one that parity forbids.", "The onsets share the error of HSE06's gap. In our tests on 150 semiconductors to which it gave 1 to 4 eV, HSE06 missed the measured gap by 0.3 eV on average, and was up to about 1 eV too narrow in ionic ones.", "The remaining notes are on the crystal's structure and ground state.", "Without spin–orbit coupling, a narrow gap in r²SCAN+rVV10 of a compound of Sb, Te, Hg or Tl can be too wide as well as too narrow.", "With spin–orbit coupling a gap in r²SCAN+rVV10 is usually too narrow, so it needn't be nearer the real one than the gap without."], "caution": "Some of these results are doubtful; see the notes after them.", "structure": {"cell": {"a": 9.061}, "sites": [["Cs", "6b", 0, 0.5, 0.5], ["Sb", "2a", 0, 0, 0], ["Te", "8c", 0.1752, 0.1752, 0.1752]], "relaxed_in": "r²SCAN+rVV10", "starting_structure": "a calculated one from the Alexandria database"}, "values": {"refractive_index_at_long_wavelengths": 2.34, "electronic_permittivity": 5.47, "refractive_index_at_589_nm": 3.14, "abbe_number": null, "onset_of_direct_absorption_at_1_per_μm_eV": 2.02, "onset_above_band_gap_eV": 0.48, "onset_of_direct_absorption_at_10_per_μm_eV": 2.22, "direct_absorption_at_589_nm_per_μm": 2.0, "efficiency_of_an_ideal_solar_cell_0.5_μm_thick_by_direct_absorption_percent": 16.7}, "ground_state": {"method": "r²SCAN+rVV10", "program": "dft", "energy_above_hull_meV_per_atom": 37, "magnetic_order": "none"}, "notes_on_the_results": {"notes": ["Every transition is moved up by 0.54 eV, which makes the least direct gap 1.54 eV, as in HSE06. That is also its band gap.", "The transition across r²SCAN+rVV10's least direct gap, at H, is forbidden or nearly so: its Kane energy 2|p|²/m is under 0.01 eV. The first transition at that point whose mean Kane energy is 1 eV or more lies 2.22 eV higher.", "Direct absorption that is under 1 per μm, but can still matter in a thick piece, begins at the least direct gap of 1.54 eV.", "Up to 9 eV, the mean ε₂, smoothed by 0.1 eV, has peaks of 7.6 at 2.3 eV, 11 at 4.4 eV and 9.9 at 6.6 eV.", "Light of 589 nm lies above the direct gap, so the index there is the real part of a complex one, which we haven't tested and which can change fast with the wavelength. The index doesn't rise from 656 nm to 486, where it is 2.75 and 1.79, so it has no Abbe number.", "Sunlight (AM1.5G) offers 27.5 mA/cm² above the band gap of 1.54 eV, of which a film 500 nm thick on a mirror, with no reflection at its front, absorbs 14.8. With only the radiative loss of a perfect absorber with that gap, a film's efficiency would be 16.7%.", "Spin–orbit coupling, which is left out, narrows the least direct gap by 0.07 eV, and may move the onsets by as much."]}, "run_times": {"this_property": ["HSE06 single point (8 atoms, 4×4×4 k-mesh): 12 s on 16 vCPUs (AMD EPYC).", "r²SCAN+rVV10 single point with independent-particle optics (8 atoms, 4×4×4 k-mesh, 114 bands, k·p interpolation between the k-points): 42 s on 4 vCPUs (Intel Xeon).", "r²SCAN+rVV10 single point with independent-particle optics (8 atoms, 4×4×4 k-mesh, 1 k-point for the optics, 16 empty bands): 25 s on 4 vCPUs (Intel Xeon).", "Together these used 7.7 vCPU-minutes."]}}